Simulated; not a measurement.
{"formula": "CrSnO4", "space_group": "P2_1/c", "property": "refractive index and optical absorption", "method": {"name": "r²SCAN+U by independent particles, moved to HSE06's gap, without excitons, local fields, phonons or spin–orbit coupling", "program": "dft", "known_error": "We have no test on magnets, and in our tests on 54 other crystals with direct gaps over 1.2 eV, it missed the refractive index measured below the gap by 3% on average."}, "notes": ["HSE06 can hold up moments and open a false gap in a compound that is really a metal, as many with one d electron or a mixed valence are.", "The onsets share the error of HSE06's gap. In our tests on 44 magnetic insulators of 3d metals, HSE06 missed the measured gap, mostly an edge of absorption, by 0.7 eV on average, and was usually too wide.", "Coordinates of k are in the reciprocal axes of the conventional cell.", "The remaining notes are on the crystal's structure and ground state.", "r²SCAN+U can choose the wrong magnetic order, or give one to a crystal that really has none."], "caution": "Some of these results are doubtful; see the notes after them.", "structure": {"cell": {"a": 5.484, "b": 4.6, "c": 5.497, "beta": 111.43}, "sites": [["Cr", "2a", 0, 0, 0], ["Sn", "2d", 0.5, 0, 0.5], ["O", "4e", 0.1345, 0.2089, 0.3377], ["O", "4e", 0.339, 0.6743, 0.6371]], "relaxed_in": "r²SCAN+U (U = 1 eV on Cr)", "starting_structure": "a calculated one from the Alexandria database"}, "values": {"refractive_index_at_long_wavelengths": 2.59, "electronic_permittivity": 6.71, "refractive_index_at_589_nm": 2.85, "refractive_index_at_589_nm_by_polarisation": {"nearly perpendicular to the ab plane": 2.76, "along b": 2.91, "at 3° from a": 2.9}, "birefringence_at_long_wavelengths": 0.349, "birefringence_at_589_nm": 0.145, "abbe_number": null, "onset_of_direct_absorption_at_1_per_μm_eV": 1.71, "onset_above_band_gap_eV": 0.0, "onset_of_direct_absorption_at_10_per_μm_eV": 1.82, "direct_absorption_at_589_nm_per_μm": 21, "efficiency_of_an_ideal_solar_cell_0.5_μm_thick_by_direct_absorption_percent": 28.7}, "ground_state": {"method": "r²SCAN+U", "program": "dft", "energy_above_hull_meV_per_atom": 69, "magnetic_order": "ferromagnetic"}, "notes_on_the_results": {"notes": ["Every transition is moved up by 1.30 eV, which makes the least direct gap 1.71 eV, as in HSE06. That is also its band gap.", "The transition across r²SCAN+U's least direct gap, at a point near k = (0.13, 0, 0.36), is weak: its Kane energy 2|p|²/m is 0.17 eV, as a mean over polarisations. No transition at that point up to 3.0 eV higher has a mean Kane energy of 1 eV.", "Some polarisation reaches 1 per μm at 1.71 eV, and at 1.90 eV all of them do, a spread of 0.19 eV. The first polarisation lies at 14° from c and the last at 33° from a, 88° apart.", "Up to 9 eV, the mean ε₂, smoothed by 0.1 eV, has peaks of 5.9 at 2.0 eV, 6.6 at 2.6 eV, 5.5 at 5.9 eV and 5.8 at 7.0 eV.", "Light of 589 nm lies above the direct gap, so the index there is the real part of a complex one, which we haven't tested and which can change fast with the wavelength. The mean index doesn't rise from 656 nm to 486, where it is 3.45 and 2.78, so it has no Abbe number.", "Sunlight (AM1.5G) offers 22.1 mA/cm² above the band gap of 1.71 eV, of which a film 500 nm thick on a mirror, with no reflection at its front, absorbs 22.1. With only the radiative loss of a perfect absorber with that gap, a film's efficiency would be 28.7%. That is as uncertain as the absorption near the edge.", "The shift exceeds the gap that it corrects, so the strength of the absorption near the edge is uncertain. Where that absorption is strong, the index is uncertain too, even at long wavelengths. In a magnet one shift for all transitions is crude, and those within an ion's own shell, which colour many such crystals, are missing.", "The remaining notes are on the crystal's structure and ground state.", "In our tests on oxides of tetravalent or pentavalent Cr, so narrow a gap in r²SCAN with a U was typically a quarter of HSE06's. So it may be several times too narrow, though the only one that we could set against measurement was too wide."]}, "run_times": {"this_property": ["HSE06 single point with band energies (12 atoms, 75 k-points, bands at 11 k-points, spin-polarised): 28 s on 16 vCPUs (AMD EPYC).", "r²SCAN+U single point with independent-particle optics (12 atoms, 288 k-points, 96 bands, k·p interpolation between the k-points, spin-polarised): 41 s on 16 vCPUs (AMD EPYC).", "r²SCAN+U single point with independent-particle optics (12 atoms, 288 k-points, 1 k-point for the optics, 25 empty bands, spin-polarised): 34 s on 16 vCPUs (AMD EPYC).", "Together these used 27 vCPU-minutes."]}}